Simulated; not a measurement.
{"formula": "RhPd12Pt3", "space_group": "P4/mmm", "property": "relaxed structure and formation energy", "method": {"name": "r²SCAN", "program": "dft", "known_error": "On alloys and other crystals with few anions or none in our tests, it missed measured formation enthalpies by 0.05 eV per atom and volumes by 1.5% on average. Its competing phases and elements may have used any of our builds. Put on one zero, their energies agreed within 0.13 meV per atom in nine of ten, but about one magnetic run in fifty ended in another state."}, "notes": ["A learned potential took the relaxation's first steps, and DFT finished it. No distortion of lower symmetry was looked for, except any that an order of spins or orbitals brings, so the crystal may be unstable against one.", "The values with spin–orbit coupling rest on a further run, with no atom moved and the spins started along c. All the others leave it out.", "The hull is built from a list of measured and predicted phases of these elements, in the same method. Most of those were relaxed by a learned potential and then loosely by DFT, which in a few left the potential's cell as it was.", "In our tests the cohesive energies of 22 transition metals missed by 0.4 eV per atom on average, and a compound carries its elements' errors in proportion.", "The states at the Fermi level are averaged over about 0.1 eV.", "A label such as Pd1 counts that element's sites, in the structure's order.", "The formation energy is relative to fcc Rh, fcc Pd (ferromagnetic in r²SCAN, unlike the real metal; the moments lower that metal by about 10 meV per Pd atom) and fcc Pt.", "Our list of phases has no other structure of this formula, so none was compared.", "The magnetic orders were compared without spin–orbit coupling, which is strong on Rh, and can change which is lowest.", "r²SCAN can give a metal moments that are too large, or that the real one lacks, and can choose the wrong order."], "values": {"formation_energy_eV_per_atom": 0.002, "energy_above_hull_meV_per_atom": 22, "cohesive_energy_eV_per_atom": 4.48, "band_gap_eV": 0.0, "states_at_fermi_level_per_eV_per_atom": 1.4, "unenhanced_sommerfeld_coefficient_mJ_per_K2_per_mol_of_atoms": 3.29, "density_g_per_cm3": 13.64, "volume_Å3_per_atom": 14.95, "magnetic_order": "ferromagnetic", "kind_of_order_is_decided_in_this_method": true, "net_moment_μB_per_formula_unit": 6.82, "formation_energy_with_spin_orbit_eV_per_atom": -0.002, "band_gap_with_spin_orbit_eV": 0.0, "states_at_fermi_level_with_spin_orbit_per_eV_per_atom": 1.46, "dimensions_of_bonding": 3, "is_polar": false, "nearest_neighbours_Å": {"Pd–Pd": 2.74, "Rh–Pd": 2.74, "Pd–Pt": 2.76}, "neighbours": {"Rh": "12 Pd (8 at 2.74 and 4 at 2.76 Å) [cuboctahedron]", "Pd1": "8 Pd at 2.74 Å and 4 Rh at 2.76 Å [cuboctahedron]", "Pd2, Pd3 and Pd5": "4 Pt at 2.76 to 2.77 Å and 8 Pd at 2.76 to 2.78 Å [cuboctahedron]", "Pd4": "2 Rh at 2.74 Å, 8 Pd (2 at 2.74, 4 at 2.76 and 2 at 2.77 Å) and 2 Pt at 2.79 Å [cuboctahedron]", "Pt1 and Pt2": "12 Pd at 2.76 to 2.79 Å [cuboctahedron]"}, "shortest_distances_of_other_pairs_Å": {"Rh–Rh": 3.91, "Pt–Pt": 3.91, "Rh–Pt": 3.91}, "lowest_mixture_of_other_formulas": [{"formula": "Pd3Pt", "space_group": "Cmmm", "share_of_atoms": 0.508, "formation_energy_eV_per_atom": -0.026, "structure_is_by_analogy": true}, {"formula": "Pd7Pt", "space_group": "Fm-3m", "share_of_atoms": 0.422, "formation_energy_eV_per_atom": -0.015, "structure_is_from": "Alexandria"}, {"formula": "Rh8Pt", "space_group": "I4/mmm", "share_of_atoms": 0.07, "formation_energy_eV_per_atom": -0.012, "structure_is_from": "Alexandria"}], "energy_above_that_mixture_meV_per_atom": 22}, "structure": {"cell": {"a": 3.908, "c": 15.662}, "sites": [["Rh", "1a", 0, 0, 0], ["Pd", "1c", 0.5, 0.5, 0], ["Pd", "1d", 0.5, 0.5, 0.5], ["Pd", "2h", 0.5, 0.5, 0.2484], ["Pd", "4i", 0, 0.5, 0.1229], ["Pd", "4i", 0, 0.5, 0.3748], ["Pt", "1b", 0, 0, 0.5], ["Pt", "2g", 0, 0, 0.2498]], "relaxed_in": "r²SCAN", "before_relaxation": {"source": "a calculated one from the Alexandria database", "space_group": "P4/mmm", "cell": {"a": 3.943, "c": 15.741}, "sites": [["Rh", "1a", 0, 0, 0], ["Pd", "1c", 0.5, 0.5, 0], ["Pd", "1d", 0.5, 0.5, 0.5], ["Pd", "2h", 0.5, 0.5, 0.2488], ["Pd", "4i", 0, 0.5, 0.123], ["Pd", "4i", 0, 0.5, 0.3745], ["Pt", "1b", 0, 0, 0.5], ["Pt", "2g", 0, 0, 0.2488]]}}, "run_times": {"relaxation_and_ground_state": ["The learned potential PET-MAD, first guess at the structure, which DFT may not use (16 atoms): 14 s on 4 vCPUs (AMD EPYC).", "r²SCAN single point, 5 runs (16 atoms): from 24 s (32 k-points, spin-polarised) to 69 s (200 k-points, spin-polarised, light settings) on 4 vCPUs (Intel Xeon), summing to 4.2 min.", "r²SCAN single point, 13 runs (spin-polarised): from 12 s (16 atoms, 288 k-points, light settings) to 5.2 min (32 atoms, 576 k-points) on 16 vCPUs, summing to 23 min.", "r²SCAN relaxation, 4 runs (spin-polarised, 4 steps): from 37 s (16 atoms, 196 k-points) to 4.7 min (32 atoms, 576 k-points) on 16 vCPUs (Intel Xeon), summing to 9.2 min.", "r²SCAN single point, with its SCF unconverged (16 atoms, 196 k-points, spin-polarised, light settings): 8.7 min on 4 vCPUs (Intel Xeon).", "r²SCAN single point (16 atoms, 196 k-points, spin-polarised, light settings): 91 s on 16 vCPUs (AMD EPYC).", "r²SCAN single point (32 atoms, 324 k-points, spin-polarised): 11 min on 32 vCPUs (Intel Xeon).", "r²SCAN relaxation (32 atoms, 324 k-points, spin-polarised, 4 steps): 35 min on 32 vCPUs (Intel Xeon).", "r²SCAN single point with band energies (16 atoms, 1,152 k-points, bands at 111 k-points, spin-polarised): 73 s on 16 vCPUs (Intel Xeon).", "r²SCAN single point with density of states (16 atoms, 98 k-points, 784-point k-mesh for the density of states, spin-polarised): 21 s on 16 vCPUs (Intel Xeon).", "r²SCAN+SOC single point with density of states (16 atoms, 98 k-points, 784-point k-mesh for the density of states): 94 s on 16 vCPUs (Intel Xeon).", "Together these used 35 vCPU-hours."]}}